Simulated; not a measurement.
{"formula": "Sc2CrC3", "space_group": "Pbam", "property": "a calculation that gave no result", "of": {"calculation": "a search for hops in a learned potential", "settings": {"ion": "C", "by": "vacancy"}}, "method": {"name": "a search for hops in a learned potential, for the crystal as relaxed in r²SCAN", "program": "UPET 0.3.1, and the DFT code"}, "notes": ["The remaining notes are on the crystal's structure and ground state.", "r²SCAN puts the magnetic metals Cr, Fe and Co too low in energy beside many of their compounds, so one that has been made can seem unstable, most of all where that element is among its competing phases.", "r²SCAN can give a metal moments that are too large, or that the real one lacks, and can choose the wrong order."], "structure": {"cell": {"a": 5.771, "b": 14.095, "c": 3.284}, "sites": [["Sc", "2a", 0, 0, 0], ["Sc", "2d", 0, 0.5, 0.5], ["Sc", "4g", 0.1242, 0.3129, 0], ["Cr", "4h", 0.2013, 0.1539, 0.5], ["C", "4g", 0.1819, 0.5919, 0], ["C", "4h", 0.1053, 0.7784, 0.5], ["C", "4h", 0.1376, 0.8825, 0.5]], "relaxed_in": "r²SCAN", "starting_structure": "a measured one from the Crystallography Open Database"}, "ground_state": {"method": "r²SCAN", "program": "dft", "energy_above_hull_meV_per_atom": 13, "magnetic_order": "ferromagnetic"}, "notes_on_the_results": {"notes": ["No barrier is given for C by vacancies, since the search in the learned potential failed to reach the saddle of a hop that may decide the barrier. So DFT had no sound path to calculate. The search ran in the learned potential PET-OMat, in a supercell of 96 atoms that repeats every 8.7 Å, with the crystal's lattice held. The vacancy and its saddles were then relaxed again in a cell of 288 atoms (13.1 Å), whose energies are given. The vacancy is lowest at C3. It is 0.24 eV higher at C2 and 0.77 eV higher at C1. Energies are counted from the vacancy's lowest form. The vacancy's lowest hops are one from C3 to C2, of 1.48 Å in the ab plane, with its saddle at 0.82 eV; one from C3 to C3, of 3.28 Å along c, at 2.30 eV in the smaller cell; one from C3 to C2, of 3.60 Å, at 2.59 eV; one from C3 to C3, of 3.67 Å in the ab plane, at 2.68 eV; one from C2 to C2, of 3.28 Å along c, at 2.70 eV. A saddle that is given only for the smaller cell couldn't be followed into the larger. Of 19 candidate hops, 12 were followed to a saddle. As the potential relaxes them, without DFT, the hops that it followed to a saddle cross the crystal along c at 2.30 eV, which is at best an upper limit. That figure doesn't count as a value. Halfway along, and roughly relaxed by the potential in the smaller cell, one hop whose saddle wasn't reached lies at 2.41 eV. The search broke down there, so that is no result. Its band had its highest image at 4.67 eV when given up, which is no result either. Every barrier, place, length and energy here, but the perfect crystal's, comes from structures that the learned potential relaxed and DFT didn't. Fixed settings of the search for hops, unless a run says otherwise: BFGS relaxes the defect's forms to 0.015 eV/Å or for 150 steps, whichever comes first. Each hop is first relaxed halfway along, in up to 5 of the roomiest ways past the atoms in between. Only hops that may bear on a barrier, and a few more, get a band, by one of those ways. Another way gets one only if its middle lies below that band's top, so a lower way can be missed. A band starts with 5 to 9 images between its ends, and has springs of 1 eV/Å² and the improved tangent. FIRE moves it to 0.3 eV/Å or for 25 steps, and then, with its top image climbing and looser limits for the others, to 0.04 eV/Å or for 80 steps. A band that passes a resting place is split there. A top image that hasn't settled is then moved on its own, by BFGS. A hop is given up if its ends relax to other places, if over 0.12 eV/Å is left on its top image, or if an atom jumps over 2.2 Å between images. In a larger cell BFGS relaxes each form and saddle to 0.01 eV/Å or for 110 steps, with a saddle kept from moving along its unstable mode, or along its band if none is found. It counts as lost there if its fastest atom's distance to one of its 4 nearest neighbours changes by over 0.3 Å. Any band still running 120 minutes into the search is stopped, and so is any relaxation at 180 minutes. Fixed settings of the denser bands in PET-OMat: up to 12 hops that still have no saddle, and may decide the easiest path or the barrier that was asked for, get such bands from two starts, and keep the lower. Those have 7 to 35 images between their ends, whatever number the run has set, and springs of 5 eV/Å². FIRE moves them whole for up to 250 steps, and only then do their top images climb, by BFGS. They are given up 220 minutes into the search, and in this potential the search's other two limits on time are 180 minutes longer than usual. Within one search, any second potential only recalculates the energies, with no atom moved, and its figures aren't given here."]}, "run_times": {"this_calculation": ["The learned potential PET-OMat, relaxations and nudged elastic bands for a vacancy's hops, then single points of the smaller cell in MACE-MPA-0 (95 atoms, at least 12 paths, minima and saddles relaxed again with 287 atoms): 3.2 h on 16 vCPUs (AMD EPYC)."]}}